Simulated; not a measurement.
{"formula": "K4Nb2OS10", "space_group": "Pca2_1", "property": "Bader charges", "method": {"name": "r²SCAN+rVV10, with Bader's analysis of the density", "program": "our DFT code", "known_error": "In our tests on over 100 crystals, our DFT code's and VASP's mean charges of an element differed by 0.01 e in the median, and by about 0.3 e at most, in perchlorates, where our DFT code's match a calculation with all the electrons."}, "notes": ["Sites are numbered by element in the order of the structure's list, and are given only where an element's atoms differ by 0.05 e or more.", "A Bader charge is not an oxidation state: in a salt it's usually smaller, and in an alloy it also counts how the atoms share the space.", "Our own script averages the atoms' charges, and gives any maximum of the density on a bond between two like atoms of a non-metal or metalloid to those atoms.", "The remaining notes are on the crystal's structure and ground state.", "The gap in r²SCAN+rVV10 is typically 20 to 30% too narrow, by our tests."], "structure": {"cell": {"a": 12.583, "b": 7.475, "c": 17.723}, "sites": [["K", "4a", 0.0576, 0.2099, 0], ["K", "4a", 0.1004, 0.1393, 0.3], ["K", "4a", 0.2387, 0.6588, 0.365], ["K", "4a", 0.2384, 0.8156, 0.1372], ["Nb", "4a", 0.0374, 0.2589, 0.7314], ["Nb", "4a", 0.1041, 0.2168, 0.5393], ["O", "4a", 0.0858, 0.7705, 0.2767], ["S", "4a", 0.0058, 0.0269, 0.6323], ["S", "4a", 0.0108, 0.5297, 0.1287], ["S", "4a", 0.0465, 0.4158, 0.4338], ["S", "4a", 0.0649, 0.5851, 0.7208], ["S", "4a", 0.0697, 0.7517, 0.9779], ["S", "4a", 0.1486, 0.0203, 0.7893], ["S", "4a", 0.1602, 0.2676, 0.8417], ["S", "4a", 0.1794, 0.9907, 0.474], ["S", "4a", 0.2342, 0.2522, 0.6451], ["S", "4a", 0.2454, 0.4341, 0.5573]], "relaxed_in": "r²SCAN+rVV10", "starting_structure": "a calculated one from the Materials Project"}, "values": {"mean_charges_e": {"K": 0.85, "Nb": 2.08, "O": -1.08, "S": -0.65}, "charges_of_unlike_sites_e": {"Nb1": 2.19, "Nb2": 1.97, "S1": -1.07, "S2": -0.52, "S3": -0.58, "S4": -0.57, "S5": -0.52, "S6": -0.56, "S7": -0.58, "S8": -0.99, "S9": -0.56, "S10": -0.52}, "mean_basin_volumes_Å3": {"K": 21.1, "Nb": 11.6, "O": 19.1, "S": 28.8}}, "ground_state": {"method": "r²SCAN+rVV10", "program": "our DFT code", "energy_above_hull_meV_per_atom": 6, "magnetic_order": "none"}, "run_times": {"this_property": ["Our DFT code, r²SCAN+rVV10 single point with Bader charges (68 atoms, 45 k-points): 3.3 min on 16 vCPUs (Intel Xeon)."]}}